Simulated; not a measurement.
{"property": "formation energy and charge levels of a defect in a 2D semiconductor or insulator", "host": "monolayer InSe (GaSe type)", "formula": "InSe", "defect": "an interstitial of Nb inside the layer", "symbol": "Nb_i", "series": ["Interstitials in monolayer InSe, with what is put in changing", "Monolayers with Nb as an interstitial, with the host changing"], "method": "Plane-wave PAW DFT in our DFT code, on a free-standing monolayer that repeats only in its plane, with no symmetry and no vibrations. r²SCAN+rVV10 made 111 rough relaxations in a cell of 36 sites at one k-point, from different sites, remade bonds, random moves and net spins, and from the lowest neutral shapes among 120 relaxations in a learned potential. The search had no starts from the learned potential PET-MAD. In 3,051 other cases its starts gave a neutral form over 0.1 eV (4% of a typical gap) below the other first starts' in 1.0%, and such a form of another defect in 2.4%. That test covered only neutral states. r²SCAN+rVV10 relaxed the lowest few at each charge in the main cell of 144 sites at Γ, and HSE06, which has no dispersion here, relaxed the lowest few of those, and each charge's shape at the next. r²SCAN+rVV10 also tried HSE06's lowest. rev-vdW-DF2 relaxed only r²SCAN+rVV10's lowest, or failing that HSE06's. Each of these three functionals has its own lattice, which is held. Forces were brought under 0.025 eV/Å. The charges from −2 to +2 were tried. The screened hybrid is a single point on HSE06's structure. It is r²SCAN with a share of exact exchange that follows the sheet's calculated screening, from 14% at short range to 100% at long range. Spin–orbit coupling is only in the values that name it, which are single points with any moment along the normal. Each listed charge's lowest state in the main cell was tested by our DFT code's search for lower electronic states. A charged cell is corrected to a lone defect by our own form of the dielectric-slab correction (after Komsa and others, Phys. Rev. X 4, 031044), with r²SCAN+rVV10's static polarisabilities and the far atoms' potentials.", "lab_check_and_known_error": "This kind missed its lab check for levels, sites and ionisation energies, and passed it for the type of doping. The levels were measured by tunnelling in Mo and W dichalcogenides on substrates, while these sheets are free, and are themselves uncertain by 0.1 to 0.35 eV. With spin–orbit shifts added, HSE06's one-electron levels missed 21 measured depths by 0.30 eV on average (14% of the gap, against a mark of 10%), mostly by being shallower, and ordered 87% of clearly different pairs rightly. Its charge transition levels missed 12 by 0.29 eV (15%), the screened hybrid's by 0.27 (14%), and both ordered only 55% rightly. HSE06 had the measured type of doping in 24 of 26 cases, and the site, shape or spin in 10 of 14, some of them measured on thicker crystals, and two hosts' ionisation energies missed by 3% on average. Before doubtful measurements were set aside those were 25 of 29, 10 of 15 and, for three hosts, 6%. No formation energy was checked against a measurement. In r²SCAN+rVV10, and mostly in Mo and W dichalcogenides, a cell about twice as large moved formation energies and levels by 0.02 eV on average (under 1% of the mean energy or gap), though a shallow carrier's can move by 0.2. In that functional VASP repeated 49 formation energies to 0.02 eV on average (0.7% of their mean size), and 99 levels to under 0.01 eV (0.3% of the gap). In 59 cases from across this kind, a search with three times the starts found an HSE06 state that was over 0.1 eV lower (4% of a typical gap) at 10 of 195 charges, by up to 0.85 eV, though at none in a Mo or W dichalcogenide.", "definitions": "A defect counts as named while its guests stay near their sites and no other atom leaves its own by most of a bond. Other defects of the same atoms, such as swaps, weren't searched in full. Charge transition levels are thermodynamic, between the lowest shapes and spins found at each charge, and include the weakly screened energy of charging a sheet in vacuum. Of the band gaps, only the screened hybrid's and G₀W₀'s have that energy too, so a level just beyond another method's edge (a negative depth) can be inside a free sheet's gap. The screened hybrid's depths can be a few tenths of an eV too large, as its gap is mostly wider than G₀W₀'s and lacks spin–orbit coupling. A substrate or a dielectric would narrow the gap, and make donors and acceptors shallower. A carrier spreads over the cell if its mean weight on the outer half of the atoms is over 60% of that on all. A charge that is only such a carrier isn't counted, and a method that doesn't hold a charge has no value for its levels. A defect that is positive at mid-gap acts as a donor, and one that is negative as an acceptor, while a neutral one may still be a deep trap. There two charges are given where a level lies within 0.1 eV, and a neutral defect's spread carrier counts as given up. The screening length is 2π times the in-plane polarisability. One-electron levels are Kohn–Sham eigenvalues above that method's valence band, aligned by the far atoms with no charge correction. They're among the ten bands on either side of the last filled one, less those that spread over the cell. Without spin or spin–orbit coupling each holds two electrons. HSE06's solid reservoirs have r²SCAN+rVV10's cells, which are scaled to its own minimum unless they hold layers, chains or molecules. In a limit that is rich in one of the host's elements, the monolayer sets the other's, and no further compound is considered. A method in which the monolayer is unstable against its elements has no such limits. Heights count from the bent sheet, and nearest atoms are in Å from the defect's middle, with z along the normal. Moments are Hirshfeld's. A small v is a vacancy.", "notes": ["In HSE06 and r²SCAN+rVV10 neutral Nb_i is metastable, since the same atoms are lower as another defect, which is described at the end. No barrier between them was calculated, and no other neutral value is of that form.", "At the charge -2, HSE06 didn't hold a further electron at the defect, though a run held it with the same atoms as another defect.", "In the screened hybrid the charge +2 isn't listed as stable, since it's the lowest only at Fermi levels where the perfect sheet itself traps carriers, or within 0.05 eV of those.", "In HSE06 the charge -1 is stable over less than 0.15 eV, which is within the method's error."], "host_values": {"lattice_constants_Å": {"HSE06": [4.039], "r²SCAN+rVV10": [4.007], "rev-vdW-DF2": [4.049]}, "bonds_in_HSE06_Å": {"In–Se": [2.65], "In–In": [2.8]}, "band_gap_eV": {"HSE06": 2.27, "screened hybrid": 3.18, "r²SCAN+rVV10": 2.07, "rev-vdW-DF2": 1.46, "r²SCAN+rVV10 with spin–orbit coupling": 2.05, "G₀W₀ from r²SCAN, on HSE06's structure": 3.02}, "valence_band_from_the_vacuum_eV": {"HSE06": -6.43, "screened hybrid": -6.95, "r²SCAN+rVV10": -6.27, "rev-vdW-DF2": -6.16, "r²SCAN+rVV10 with spin–orbit coupling": -6.24}, "static_screening_length_in_r²SCAN+rVV10_Å": 40.1, "carriers_trapped_by_the_perfect_sheet": {"about": "In the same cells and methods, the sheet with no defect was searched for a pair of holes or of electrons that traps itself, from joined atoms and broken bonds, and in HSE06 for a single carrier, from a few distortions. A positive depth means that they are lower trapped than in the band, and a negative one that the state is metastable. No barrier to trapping was calculated, and none of this was checked against a measurement.", "states": [{"carriers": "a hole", "structure_in_HSE06": "No bond is made or broken. The largest moment is 0.09 μB, on Se.", "transition": "(+1/0)", "above_the_valence_band_eV": {"HSE06": -0.24, "screened hybrid": 0.2}}, {"carriers": "two holes", "structure_in_HSE06": "One In lies 1.09 Å outwards from a site of In, with 3 Se at 2.52 Å. One In lies 1.09 Å outwards from a site of In, with 3 Se at 2.52 Å. Those two sites are 2.80 Å apart, one above the other.", "transition": "(+2/0)", "above_the_valence_band_eV": {"HSE06": -0.41, "screened hybrid": -0.05, "r²SCAN+rVV10": -0.74}}]}, "formation_energy_eV_per_formula_unit": {"HSE06": -1.29, "r²SCAN+rVV10": -1.2, "rev-vdW-DF2": -0.89}}, "formation_energy_when_neutral_eV": {"caution": "Some of these results are doubtful; see the notes after them.", "from bcc Nb": {"HSE06": 2.97, "r²SCAN+rVV10": 3.25, "rev-vdW-DF2": 3.35}, "notes_on_the_results": {"caution": ["At the charge 0 the same atoms were 0.6 eV lower as another defect, in HSE06, which isn't counted."]}}, "energy_released_as_the_free_neutral_atom_joins_the_sheet_eV": {"HSE06": 3.17, "r²SCAN+rVV10": 3.51, "rev-vdW-DF2": 3.99}, "charge_with_the_Fermi_level_at_mid_gap": {"HSE06": "+1", "screened hybrid": "+1", "r²SCAN+rVV10": "+1 or 0", "rev-vdW-DF2": "+1 or 0"}, "charges_stable_within_the_gap": {"HSE06": [1, 0, -1], "screened hybrid": [1, 0, -1]}, "charge_transition_levels": [{"transition": "(+2/+1)", "from_the_vacuum_eV": {"HSE06": -6.67, "screened hybrid": -6.73, "r²SCAN+rVV10": -6.61, "rev-vdW-DF2": -6.59, "r²SCAN+rVV10 with spin–orbit coupling": -6.6}, "above_the_valence_band_eV": {"HSE06": -0.24, "screened hybrid": 0.22, "r²SCAN+rVV10": -0.34, "rev-vdW-DF2": -0.44, "r²SCAN+rVV10 with spin–orbit coupling": -0.36}, "below_the_conduction_band_eV": {"HSE06": 2.51, "screened hybrid": 2.96, "r²SCAN+rVV10": 2.41, "rev-vdW-DF2": 1.9, "r²SCAN+rVV10 with spin–orbit coupling": 2.41}, "notes_on_the_results": {"caution": ["In HSE06 and the screened hybrid the perfect sheet's own level for trapped holes is deeper than this one or within 0.2 eV of it, so in this step the defect holds them little better, if at all."]}}, {"transition": "(+1/0)", "caution": "Some of these results are doubtful; see the notes after them.", "from_the_vacuum_eV": {"HSE06": -5.18, "screened hybrid": -5.22, "r²SCAN+rVV10": -5.22, "rev-vdW-DF2": -5.45, "r²SCAN+rVV10 with spin–orbit coupling": -5.22}, "above_the_valence_band_eV": {"HSE06": 1.25, "screened hybrid": 1.73, "r²SCAN+rVV10": 1.05, "rev-vdW-DF2": 0.7, "r²SCAN+rVV10 with spin–orbit coupling": 1.02}, "below_the_conduction_band_eV": {"HSE06": 1.02, "screened hybrid": 1.45, "r²SCAN+rVV10": 1.02, "rev-vdW-DF2": 0.76, "r²SCAN+rVV10 with spin–orbit coupling": 1.03}, "notes_on_the_results": {"caution": ["At the charge 0 the same atoms were 0.6 eV lower as another defect, in HSE06, which isn't counted."]}}, {"transition": "(0/-1)", "caution": "Some of these results are doubtful; see the notes after them.", "from_the_vacuum_eV": {"HSE06": -4.21, "screened hybrid": -4.24, "r²SCAN+rVV10": -4.32, "rev-vdW-DF2": -4.55, "r²SCAN+rVV10 with spin–orbit coupling": -4.31}, "above_the_valence_band_eV": {"HSE06": 2.22, "screened hybrid": 2.71, "r²SCAN+rVV10": 1.95, "rev-vdW-DF2": 1.6, "r²SCAN+rVV10 with spin–orbit coupling": 1.93}, "below_the_conduction_band_eV": {"HSE06": 0.04, "screened hybrid": 0.47, "r²SCAN+rVV10": 0.12, "rev-vdW-DF2": -0.14, "r²SCAN+rVV10 with spin–orbit coupling": 0.12}, "notes_on_the_results": {"caution": ["At the charge 0 the same atoms were 0.6 eV lower as another defect, in HSE06, which isn't counted."]}}], "agreement_of_the_methods": "HSE06, r²SCAN+rVV10 and rev-vdW-DF2 agree on the sign of the formation energy from the elements, and span 0.38 eV, or 11% of the largest. HSE06, screened hybrid, r²SCAN+rVV10 and rev-vdW-DF2 agree on its charge at mid-gap, though a level lies close to there. From the vacuum, the 4 functionals' (+2/+1) levels span 0.14 eV, or 6% of HSE06's gap. From the vacuum, the 4 functionals' (+1/0) levels span 0.27 eV, or 12% of HSE06's gap. From the vacuum, the 4 functionals' (0/-1) levels span 0.34 eV, or 15% of HSE06's gap.", "states": [{"charge": 2, "method": "HSE06", "net_spin_μB": 3, "structure": "One Nb lies 0.83 Å from the sheet's middle plane, in a hollow, with 3 Se at 2.80 Å and 6 In at 2.82 (×3) and 3.22 (×3) Å.", "largest_moments_μB": ["Nb 2.21", "Se 0.09", "Se 0.09", "Se 0.09", "Se 0.09", "Se 0.09", "Se 0.09"], "Bader_charges_e": ["Nb +0.91"], "one_electron_levels_in_the_gap_eV": {"HSE06": ["2.01: up, empty, 47% on Se, 41% on In, 12% on Nb", "2.16 (×2): up, empty, 43% on In, 31% on Nb, 26% on Se", "1.69: down, empty, 43% on Se, 33% on In, 23% on Nb", "2.11 (×2): down, empty, 38% on Nb, 35% on Se, 27% on In"], "r²SCAN+rVV10 with spin–orbit coupling": ["1.26: empty", "1.58: empty", "1.63: empty", "1.69 (×2): empty", "1.72: empty", "1.99: empty"]}, "charge_correction_eV": 2.68, "nearest_atoms": ["Nb 0.00 0.00 0.76", "Se -1.92 1.11 2.47", "Se 0.00 -2.22 2.47", "Se 1.92 1.11 2.47", "In 2.38 -1.38 1.37", "In 0.00 2.75 1.37", "In -2.38 -1.38 1.37", "In -1.96 -1.13 -1.53", "In 0.00 2.26 -1.53", "In 1.96 -1.13 -1.53"], "next_states_found": [{"higher_by_eV": {"HSE06": 0.0}, "net_spin_μB": 3, "structure": "One Nb lies in the sheet's middle plane, in line with a site of Se along the normal, with 2 Se at 2.72 Å and 6 In at 2.92 (×4) and 2.96 (×2) Å."}, {"higher_by_eV": {"HSE06": 0.42}, "net_spin_μB": 1, "structure": "One Nb lies in the sheet's middle plane, with 2 Se at 2.68 Å and 6 In at 2.81 (×2), 3.05 (×2) and 3.07 (×2) Å. Of the host's atoms, these have drawn apart: In–In from 2.80 to 3.32 Å."}]}, {"charge": 1, "method": "HSE06", "net_spin_μB": 4, "structure": "One Nb lies in the sheet's middle plane, in line with a site of Se along the normal, with 2 Se at 2.74 Å and 6 In at 2.89 Å.", "largest_moments_μB": ["Nb 2.56", "Se 0.26", "Se 0.26", "In 0.12", "In 0.12", "In 0.12", "In 0.12"], "Bader_charges_e": ["Nb +0.53"], "one_electron_levels_in_the_gap_eV": {"HSE06": ["0.14 (×2): up, filled, 48% on Nb, 38% on Se, 14% on In", "0.39 (×2): up, filled, 49% on Nb, 27% on In, 23% on Se", "2.09: up, empty, 56% on In, 26% on Se, 18% on Nb", "2.25 (×2): down, empty, 42% on Se, 32% on In, 26% on Nb"], "r²SCAN+rVV10 with spin–orbit coupling": ["0.17: filled", "0.30: filled", "0.43: filled", "0.47: filled", "1.61: empty", "1.74: empty", "1.81: empty", "1.88: empty", "2.00 (×2): empty", "2.03: empty"]}, "charge_correction_eV": 0.69, "nearest_atoms": ["Nb 0.00 0.00 0.00", "Se 0.00 0.00 2.74", "Se 0.00 0.00 -2.74", "In 2.13 1.23 1.52", "In -2.13 1.23 1.52", "In -2.13 1.23 -1.52", "In 2.13 1.23 -1.52", "In 0.00 -2.46 1.52", "In 0.00 -2.46 -1.52"], "next_states_found": [{"higher_by_eV": {"HSE06": 0.31}, "net_spin_μB": 2, "structure": "One Nb lies in the sheet's middle plane, with 6 In at 2.77 (×2) and 3.01 (×4) Å and 2 Se at 2.83 Å. Of the host's atoms, these have drawn apart: In–In from 2.80 to 3.45 Å."}, {"higher_by_eV": {"HSE06": 0.46}, "net_spin_μB": 2, "structure": "One Nb lies 0.90 Å from the sheet's middle plane, in a hollow, with 6 In at 2.79 (×3) and 3.11 (×3) Å and 3 Se at 2.81 Å."}]}, {"charge": 0, "method": "HSE06", "net_spin_μB": 3, "structure": "One Nb lies in the sheet's middle plane, with 6 In at 2.74 (×2) and 2.98 (×4) Å and 2 Se at 2.83 Å. Of the host's atoms, these have drawn apart: In–In from 2.80 to 3.35 Å.", "largest_moments_μB": ["Nb 2.14", "In 0.10", "In 0.10", "In 0.10", "In 0.10", "Se 0.10", "Se 0.10"], "Bader_charges_e": ["Nb +0.54"], "one_electron_levels_in_the_gap_eV": {"HSE06": ["0.54: up, filled, 41% on Se, 36% on Nb, 23% on In", "0.63: up, filled, 57% on Nb, 30% on Se, 14% on In", "0.72: up, filled, 52% on Nb, 28% on In, 21% on Se", "0.95: up, filled, 54% on Nb, 27% on In, 20% on Se", "1.06: down, filled, 42% on Se, 31% on In, 27% on Nb"], "r²SCAN+rVV10 with spin–orbit coupling": ["0.58: filled", "0.72: filled", "0.77: filled", "1.00: filled", "1.06: filled"]}, "nearest_atoms": ["Nb 0.00 0.00 0.00", "In 0.01 -2.17 -1.67", "In -0.01 -2.16 1.67", "Se 0.00 0.54 2.78", "Se 0.00 0.54 -2.78", "In 2.06 1.58 1.47", "In 2.06 1.57 -1.47", "In -2.06 1.58 -1.47", "In -2.06 1.57 1.47"], "next_states_found": [{"higher_by_eV": {"HSE06": 0.2}, "net_spin_μB": 1, "structure": "One Nb lies in the sheet's middle plane, in line with a site of Se along the normal, with 6 In at 2.82 Å and 2 Se at 3.12 Å. Of the host's atoms, these have drawn apart: In–In from 2.80 to 3.33 Å and In–In from 2.80 to 3.35 Å."}, {"higher_by_eV": {"HSE06": 0.31}, "net_spin_μB": 5, "structure": "One Nb lies in the sheet's middle plane, in line with a site of Se along the normal, with 2 Se at 2.70 Å and 6 In at 2.90 (×4) and 2.92 (×2) Å."}]}, {"charge": -1, "method": "HSE06", "net_spin_μB": 2, "structure": "One Nb lies in the sheet's middle plane, in line with a site of Se along the normal, with 6 In at 2.78 Å and 2 Se at 3.15 Å. Of the host's atoms, these have drawn apart: In–In from 2.80 to 3.25 Å.", "largest_moments_μB": ["Nb 1.32", "In 0.07", "In 0.07", "In 0.07", "In 0.07", "In 0.07", "In 0.07"], "Bader_charges_e": ["Nb +0.40"], "one_electron_levels_in_the_gap_eV": {"HSE06": ["0.03 (×2): up, filled, 66% on Se, 34% on In", "0.81 (×2): up, filled, 40% on Nb, 36% on Se, 24% on In", "1.33 (×2): up, filled, 49% on Nb, 32% on In, 19% on Se", "0.05 (×2): down, filled, 65% on Se, 34% on In", "1.18 (×2): down, filled, 36% on Nb, 36% on Se, 28% on In"], "r²SCAN+rVV10 with spin–orbit coupling": ["0.03 (×4): filled", "0.83: filled", "0.93: filled", "1.14: filled", "1.23: filled", "1.34 (×2): filled"]}, "charge_correction_eV": 0.68, "nearest_atoms": ["Nb 0.00 0.00 0.00", "In 1.95 1.14 -1.62", "In 0.00 -2.26 -1.62", "In 1.96 1.12 1.63", "In 0.00 -2.26 1.63", "In -1.97 1.13 1.62", "In -1.96 1.14 -1.61", "Se -0.02 0.02 3.15", "Se -0.02 0.01 -3.15"], "next_states_found": [{"higher_by_eV": {"HSE06": 0.25}, "net_spin_μB": 0, "structure": "One Nb lies 0.12 Å from the sheet's middle plane, in line with a site of Se along the normal, with 6 In at 2.76 (×2), 2.78 and 2.80 (×3) Å and 2 Se at 2.98 and 3.32 Å. Of the host's atoms, these have drawn apart: In–In from 2.80 to 3.43 Å. The sheet bends by 0.2 Å across the cell."}, {"higher_by_eV": {"HSE06": 0.36}, "net_spin_μB": 4, "structure": "One Nb lies in the sheet's middle plane, in a hollow, with 2 Se at 2.74 Å and 6 In at 2.76 (×2) and 3.04 (×4) Å."}]}], "lowest_neutral_shapes_of_the_search": [{"method": "r²SCAN+rVV10, roughly, in the small cell", "above_the_lowest_eV": 0.0, "net_spin_μB": 3, "structure": "One Nb lies in the sheet's middle plane, in a hollow, with 6 In at 2.73 (×2), 2.90 (×2) and 2.97 (×2) Å and 2 Se at 2.88 Å. Of the host's atoms, these have drawn apart: In–In from 2.78 to 3.35 Å."}, {"method": "r²SCAN+rVV10, roughly, in the small cell", "above_the_lowest_eV": 0.07, "net_spin_μB": 1, "structure": "One Nb lies in the sheet's middle plane, in line with a site of Se along the normal, with 6 In at 2.81 Å and 2 Se at 3.12 Å. Of the host's atoms, these have drawn apart: In–In from 2.78 to 3.30 Å and In–In from 2.78 to 3.34 Å."}, {"method": "r²SCAN+rVV10, roughly, in the small cell", "above_the_lowest_eV": 0.66, "net_spin_μB": 3, "structure": "One In lies 0.45 Å inwards and 1.13 Å sideways from a site of In, with 2 Se at 2.66 and 2.88 Å, 1 Nb at 2.85 Å and 3 In at 2.97, 3.13 and 3.25 Å. From it, that site's other neighbours are 1 Se at 3.60 Å. One Nb lies 0.89 Å from the sheet's middle plane, in a hollow, with 3 Se at 2.65, 2.81 and 3.04 Å and 6 In at 2.80, 2.85 (×2), 2.91, 3.27 and 3.32 Å."}, {"method": "r²SCAN+rVV10, roughly, in the small cell", "above_the_lowest_eV": 0.78, "net_spin_μB": 1, "structure": "One In lies 0.98 Å from the sheet's middle plane, bridging two atoms, with 1 Se at 2.61 Å, 1 Nb at 2.73 Å and 3 In at 3.02, 3.17 and 3.19 Å. One Nb lies 0.12 Å outwards and 1.04 Å sideways from a site of In, with 2 Se at 2.38 and 2.53 Å and 4 In at 2.73, 2.88 (×2) and 3.34 Å. From it, that site's other neighbours are 1 Se at 4.30 Å. Of the host's atoms, these have drawn apart: In–Se from 2.64 to 3.15 Å."}], "the_same_neutral_atoms_as_another_defect": {"lower_by_eV": {"HSE06": 0.55, "r²SCAN+rVV10": 0.5}, "method": "HSE06", "net_spin_μB": 3, "structure": "One In lies 2.15 Å beyond the sheet's outer plane of atoms, in a hollow, with 2 Se at 3.07 Å and 1 Nb at 3.23 Å. One Nb lies 0.33 Å outwards and 0.46 Å sideways from a site of In, with 3 Se at 2.50 and 2.62 (×2) Å and 2 In at 2.89 and 3.23 Å."}, "run_times": ["r²SCAN+rVV10 single point in our DFT code (36 atoms): 12 s on 4 vCPUs (AMD EPYC).", "r²SCAN+rVV10 rough relaxations of the search, up to eight in turn, in our DFT code, 23 runs (37 atoms): 62 to 2,176 s each on 4 vCPUs (AMD EPYC 9755).", "relaxations with a learned potential, and not DFT (37 atoms): 3 s on one shared H100.", "r²SCAN+rVV10 single point in our DFT code, 6 runs (144 to 145 atoms): 79 to 370 s each on 16 vCPUs (AMD EPYC, AMD EPYC 9755).", "r²SCAN+rVV10 relaxation in our DFT code, 15 runs (145 atoms): 366 to 1,132 s each on 16 vCPUs (AMD EPYC 9755, Intel Xeon Platinum 8488C).", "HSE06 single point in our DFT code (144 atoms): 15 s on one H200.", "HSE06 relaxation in our DFT code, 17 runs (145 atoms): 20 to 80 s each on one H100.", "r²SCAN+rVV10 relaxation in our DFT code, in which at least one calculation stopped for want of memory, 2 runs (145 atoms): 609 to 757 s each on 16 vCPUs (AMD EPYC 9755).", "r²SCAN+rVV10 relaxation in our DFT code, 2 runs (145 atoms): 22 to 25 s each on one H100.", "r²SCAN+rVV10 search for a lower electronic state in our DFT code, 6 runs (145 atoms): 836 to 1,295 s each on 16 vCPUs (AMD EPYC 9755).", "HSE06 search for a lower electronic state in our DFT code, 7 runs (145 atoms): 47 to 144 s each on one H100.", "screened hybrid single point in our DFT code (144 atoms): 53 s on one H200.", "screened hybrid single point with a search for a lower electronic state in our DFT code, 4 runs (145 atoms): 186 to 202 s each on one H100.", "rev-vdW-DF2 single point in our DFT code (144 atoms): 48 s on 16 vCPUs (AMD EPYC).", "rev-vdW-DF2 relaxation with a search for a lower electronic state in our DFT code, 4 runs (145 atoms): 583 to 721 s each on 16 vCPUs (AMD EPYC 9755, Intel Xeon Platinum 8488C).", "r²SCAN+rVV10 spin–orbit single point in our DFT code (144 atoms): 18 s on one H200.", "r²SCAN+rVV10 spin–orbit single point with a search for a lower electronic state in our DFT code, 4 runs (145 atoms): 56 to 98 s each on one H100.", "r²SCAN+rVV10 search for a lower electronic state in our DFT code, in which at least one calculation stopped for want of memory (145 atoms): 656 s on 16 vCPUs (AMD EPYC 9755).", "r²SCAN+rVV10 search for a lower electronic state in our DFT code (145 atoms): 80 s on one H100."]}